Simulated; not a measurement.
{"property": "core-level binding energies and their shifts (XPS)", "surface": "amorphous HfO₂ with 6.7 OH per nm²", "species": "acetone (acetone), adsorbed whole. Its O is bonded to 2 Hf of the surface; 1 of its C is bonded to 1 O of the surface. Within the slab 1 Hf–O bond opened.", "structure_from": "r²SCAN+rVV10 in our DFT code relaxed it, after a search with a learned potential. It's the lowest structure found in which the adsorbate stays whole, and its reactions, which may lead lower, weren't searched for. In that functional it lies at -1.11 eV from the clean slab and the free adsorbate.", "series": ["Core levels after adsorption of aldehydes and ketones on amorphous HfO₂ with 6.7 OH per nm², changing the groups on the carbonyl", "Core levels after adsorption of acetone on hydroxylated amorphous oxides, changing the oxide"], "slab": "The slab was cut from a glass that the learned potential PET-MAD-S 1.6 quenched from the melt, and that r²SCAN+rVV10 relaxed to zero stress. Its lower part is held, and carries three split water molecules. That potential placed the water, and annealed the slab, and r²SCAN+rVV10 then chose among several forms. Here its cell has 64 O, 28 Hf, 20 H and 3 C in all, on 1.19 nm², which makes 0.84 of the added species per nm². This is one patch of 1.2 nm² of one glass, whose sites differ from each other and from other patches'.", "definition": "A binding energy is the energy that takes one electron out of that atom's core shell, with the other electrons relaxed and the nuclei held, as in the main line of an X-ray photoelectron spectrum (XPS). It counts from the clean face's vacuum level, with the substrate's own lines held where they are on the clean face, as spectra are aligned in practice. A measured spectrum counts from the sample's Fermi level, and so lies several eV lower, so it's the distances between the lines here, the substrate's included, that compare with one. A shift is this line less the other, so that a positive one is a higher binding energy. Its initial-state part is the change in the depth of the shell's Kohn–Sham level without a hole, and its final-state part is the rest, which is negative where the hole is better screened. Satellites, multiplets and vibrations are left out.", "method": "Plane-wave PAW DFT in VASP 6.6.1, in r²SCAN, HSE06 and PBEsol, all on that one structure, with a cutoff of 450 eV, real-space projectors, Gaussian smearing of 0.05 eV, the Γ point, and the Coulomb kernel cut off across the vacuum. The PAW files are O, Hf_sv_GW, H and C. Each energy is the difference of two self-consistent total energies, with and without the hole (ΔSCF). The hole is spherical and has no spin, and the rest of the core is frozen. The runs have no spin. The electron leaves the slab. Our own classical correction turns the thin slab, with a hole in every cell, into a thick solid with one hole. It treats the hole as a charge in a layered dielectric (after Komsa and Pasquarello, Phys. Rev. Lett. 110, 095505, 2013), whose permittivity is the slab's own answer to a field in r²SCAN. With a hole the bands' fillings are held, with few or no empty bands, so VASP's warnings of too few bands and of their order are expected. The energy is minimised until a step gains under 3 meV, or for at most 16 steps (twice, if those still gain over 30), in PBEsol from the ground state's orbitals, and then in each other functional from the last one's. That aims at the state which grows out of the ground state, though where the hole pulls an empty level down, electrons can drift into it. Charges are Bader's, from critic2, and count the hole's own. They're only a rough guide to a shift, since a hole makes its atom's basin swell, and the border between two atoms of one element moves easily. So a species' gain of Bader electrons overstates what the hole draws from the slab, most of all where its atom is bonded to the surface. A bond here is a distance within about 0.4 Å of the sum of two covalent radii.", "scale": "The calculation gives only differences, so each functional is made to match one measured line of each element, which no shift depends on: O 1s at 539.9 eV in H2O gas (as given by Ozaki et al., 2016); C 1s at 290.84 eV in CH4 gas (as given by Wang and Chong, 2025); Hf 4f7/2 at 14.2 eV from the Fermi level in hafnium (as given by the X-Ray Data Booklet), with HSE06 made to match r²SCAN on HfCl4 gas instead. ", "known_errors": "Our lab check was on OH, water and small molecules on oxides, half of them on TiO₂. r²SCAN missed 14 measured shifts between two lines of one element in one sample by 0.30 eV on average, or 11% of their mean size (HSE06 by 0.31 eV and PBEsol by 0.29 eV), and by 1.1 at most, and had the right sign in 14 of the 14 of 0.2 eV or more. It missed 4 distances between lines of unlike elements by 0.34 eV on average, or 0.16% (HSE06 by 0.26 eV and PBEsol by 0.53 eV), and by 0.5 at most. That met our own marks. It had no case like this one, with such a species on this sort of substrate, so these values' errors may be larger. A transition metal's own line in a compound is less sure: r²SCAN missed 6 measured shifts of Ti, Cr, Fe and Co between gases by 0.45 eV on average, or 18% (HSE06 by 0.30 eV). The scale of Hf is set in a metallic crystal, and carries over to other materials less well. On such scales r²SCAN's binding energies of gases were off from measurements by -0.1 to +0.1 eV for Sn, -1.2 to -0.3 eV for Ti, -1.1 to -0.3 eV for Cr, +0.3 to +0.4 eV for Fe and +0.2 to +0.9 eV for Co (at most 0.3%), and no other element was tested. A distance between such a line and another element's has that error too, and shifts between like compounds should be surer. On the molecules by which we chose the PAW files, r²SCAN's shifts differed on average from those of all-electron PySCF, whose whole core relaxes, by 0.03 eV for O (2%; 8 molecules; 0.05 eV in the final-state part alone), 0.05 eV for C (1%; 10 molecules; 0.03 eV in the final-state part alone) and 0.04 eV for Hf (2%; 3 molecules; 0.25 eV in the final-state part alone). In tests on a few insulators and semiconductors, a line moved by 0.03 eV on average and 0.16 at most with the holes twice as far apart, at the same coverage (21 holes, in PBEsol); by 0.03 eV on average and 0.10 at most with a thicker slab (9 holes, in PBEsol); by 0.01 eV on average and 0.08 at most with a finer k-mesh (15 holes, in PBEsol); by 0.03 eV on average and 0.13 at most with a cutoff of 600 eV and exact projectors (9 holes, in r²SCAN). Between our thin slabs of one compound, the distance of the substrate's own lines from each other varies by up to about 0.4 eV (0.7 in SrTiO₃). No shift of a surface species from a free molecule was checked against measurements, and such a one also has the error of the face's vacuum level. The lines are for this coverage, and include the field of the species in the other cells. In three PBEsol tests outside metals, a quarter of the coverage moved a line by 0.14 to 0.37 eV, or 14 to 27% of the species' change to the vacuum level. A line also depends on its structure: bonds 0.02 Å shorter moved one molecule's Hf 4f by 0.22 eV.", "substrate": {"about": "Its own lines are of a hole on one atom near the clean slab's middle, which is only 6 Å under its outermost atoms, moved by their initial-state shifts to the mean of that element's atoms there.", "binding_energy_eV": {"Hf 4f7/2": {"r²SCAN": 20.53, "HSE06": 20.5, "PBEsol": 20.19}, "O 1s": {"r²SCAN": 534.35, "HSE06": 534.35, "PBEsol": 534.51}}, "standard_deviation_of_those_atoms'_levels_in_r²SCAN_eV": {"Hf": 0.2, "O": 0.3}, "electronic_permittivity_in_the_slab's_middle_in_r²SCAN": 4.3, "change_of_the_vacuum_level_from_the_clean_face's_in_r²SCAN_eV": 0.15}, "lines": [{"line": "O 1s", "atom": "O1", "which_is": "O in acetone, bonded to C, and to 2 Hf of the surface", "atoms_like_it_with_itself": 1, "bond_lengths_ang": {"C": [1.4], "surface Hf": [2.15, 2.27]}, "height_over_the_clean_face's_outermost_heavy_atom_ang": -1.8, "binding_energy_eV": {"r²SCAN": 535.8, "HSE06": 535.8, "PBEsol": 535.89}, "shifts": [{"from": "the substrate's own line", "eV": {"r²SCAN": 1.45, "HSE06": 1.45, "PBEsol": 1.38}, "initial-state_part_in_r²SCAN_eV": 0.8, "final-state_part_in_r²SCAN_eV": 0.65}, {"from": "free acetone's O bonded to C", "eV": {"r²SCAN": -1.98, "HSE06": -1.99, "PBEsol": -1.99}, "initial-state_part_in_r²SCAN_eV": 0.02, "final-state_part_in_r²SCAN_eV": -2.0}], "in_r²SCAN": {"bader_charge_without_and_with_the_hole_e": [-1.26, -0.74], "species'_gain_of_bader_electrons_with_the_hole": 0.32, "correction_for_the_hole's_images_already_included_eV": 2.6}}, {"line": "C 1s", "atom": "C2", "which_is": "C in acetone, bonded to O and 2 C, and to O of the surface", "atoms_like_it_with_itself": 1, "bond_lengths_ang": {"O": [1.4], "C": [1.51, 1.51], "surface O": [1.46]}, "height_over_the_clean_face's_outermost_heavy_atom_ang": -0.5, "binding_energy_eV": {"r²SCAN": 292.54, "HSE06": 292.67, "PBEsol": 292.52}, "shifts": [{"from": "free acetone's C bonded to O and 2 C", "eV": {"r²SCAN": -1.16, "HSE06": -1.16, "PBEsol": -1.18}, "initial-state_part_in_r²SCAN_eV": 0.61, "final-state_part_in_r²SCAN_eV": -1.77}], "in_r²SCAN": {"bader_charge_without_and_with_the_hole_e": [0.98, -0.1], "species'_gain_of_bader_electrons_with_the_hole": 0.61, "correction_for_the_hole's_images_already_included_eV": 2.76}}, {"line": "C 1s", "atom": "C3", "which_is": "C in acetone, bonded to 3 H and C", "atoms_like_it_with_itself": 2, "bond_lengths_ang": {"H": [1.09, 1.09, 1.09], "C": [1.51]}, "height_over_the_clean_face's_outermost_heavy_atom_ang": -0.4, "binding_energy_eV": {"r²SCAN": 289.23, "HSE06": 289.27, "PBEsol": 289.2}, "shifts": [{"from": "free acetone's C bonded to 3 H and C", "eV": {"r²SCAN": -1.9, "HSE06": -1.89, "PBEsol": -1.93}, "initial-state_part_in_r²SCAN_eV": -0.56, "final-state_part_in_r²SCAN_eV": -1.34}], "in_r²SCAN": {"bader_charge_without_and_with_the_hole_e": [0.02, -1.12], "species'_gain_of_bader_electrons_with_the_hole": 0.19, "range_of_the_like_atoms'_initial-state_shifts_from_this_one_eV": [0.0, 0.17], "correction_for_the_hole's_images_already_included_eV": 2.8}}, {"line": "Hf 4f7/2", "atom": "Hf4", "which_is": "surface Hf bonded to 6 O, and to O of the species", "atoms_like_it_with_itself": 2, "bond_lengths_ang": {"O": [2.02, 2.03, 2.04, 2.19, 2.25, 2.33], "species O": [2.27]}, "height_over_the_clean_face's_outermost_heavy_atom_ang": -2.3, "binding_energy_eV": {"r²SCAN": 20.92, "HSE06": 20.93, "PBEsol": 20.54}, "shifts": [{"from": "the substrate's own line", "eV": {"r²SCAN": 0.39, "HSE06": 0.43, "PBEsol": 0.35}, "initial-state_part_in_r²SCAN_eV": 0.22, "final-state_part_in_r²SCAN_eV": 0.17}], "in_r²SCAN": {"bader_charge_without_and_with_the_hole_e": [2.67, 2.82], "range_of_the_like_atoms'_initial-state_shifts_from_this_one_eV": [0.0, 0.28], "correction_for_the_hole's_images_already_included_eV": 2.49}}, {"line": "O 1s", "atom": "O5", "which_is": "surface O bonded to H and Hf, and to C of the species", "atoms_like_it_with_itself": 1, "bond_lengths_ang": {"H": [0.99], "Hf": [2.33], "species C": [1.46]}, "hydrogen_bonds": ["donated to O, 1.82 Å from the H"], "height_over_the_clean_face's_outermost_heavy_atom_ang": -0.3, "binding_energy_eV": {"r²SCAN": 537.47, "HSE06": 537.5, "PBEsol": 537.46}, "shifts": [{"from": "the substrate's own line", "eV": {"r²SCAN": 3.12, "HSE06": 3.15, "PBEsol": 2.95}, "initial-state_part_in_r²SCAN_eV": 1.86, "final-state_part_in_r²SCAN_eV": 1.26}], "in_r²SCAN": {"bader_charge_without_and_with_the_hole_e": [-1.2, -0.8], "correction_for_the_hole's_images_already_included_eV": 2.74}}], "agreement_of_the_functionals": {"shifts_whose_sign_they_agree_on": 6, "shifts_whose_sign_they_disagree_on": 0, "their_mean_span": "0.07 eV, or 4% of the shifts' mean size"}, "clean_face's_top_atoms'_binding_energies_in_r²SCAN_eV": ["O bonded to H and 2 Hf, 2.6 Å deep: 535.39", "O bonded to H and 2 Hf, 1.3 Å deep: 536.52", "Hf bonded to 6 O, 3.3 Å deep: 20.79", "O bonded to H and Hf, 1.5 Å deep: 535.20", "Hf bonded to 7 O, 3.3 Å deep: 20.74", "O bonded to 3 Hf, 3.4 Å deep: 534.43", "O bonded to 4 Hf, 3.5 Å deep: 533.94", "O bonded to 4 Hf, 3.2 Å deep: 534.44"], "structure": {"about": "In Å, with z along the outward normal. The atoms with lines are numbered, and the rest of the species and the slab's nearest atoms follow.", "cell_ang": [[11.045, 0.0, 0.0], [-0.301, 10.819, 0.0], [0.0, 0.0, 24.0]], "atoms": ["O1 0.00 0.00 0.00", "C2 -0.41 0.33 1.30", "C3 -1.91 0.49 1.45", "Hf4 1.49 1.64 -0.48", "O5 0.27 1.61 1.51", "C 0.18 -0.65 2.29", "H -0.01 -0.32 3.31", "H -0.29 -1.62 2.14", "H 1.25 -0.74 2.14", "H -2.39 -0.46 1.23", "H -2.29 1.22 0.75", "H -2.14 0.79 2.48", "H -0.35 2.37 1.41", "O 0.43 3.15 -1.29", "O 3.15 2.18 -1.53", "O 0.99 0.56 -2.13", "Hf -0.86 -0.41 -1.92", "O 2.06 3.37 0.74", "H -0.19 7.22 1.30", "O 3.12 0.17 0.05", "O -1.86 1.55 -1.58", "O -2.16 -1.90 -0.81", "H 3.05 -0.77 0.32", "H 2.98 3.63 0.61", "O -1.01 3.88 0.66", "O -0.45 6.81 0.47", "O 6.50 0.03 -1.27", "H -1.65 4.43 1.12", "H 2.68 7.47 0.91", "Hf 4.47 0.46 -1.52", "Hf -1.56 3.66 -1.50", "O -0.11 -2.39 -2.42", "Hf 0.81 5.02 0.09"]}, "run_times": ["the ground state of a slab in VASP, in PBEsol and then r²SCAN and then HSE06, with its answer to a field (115 atoms): 2,652 s on 16 vCPUs (AMD EPYC).", "a core hole of a slab in VASP, in PBEsol and then r²SCAN and then HSE06, 5 runs (115 atoms): 1,127 to 2,421 s each on 16 vCPUs (AMD EPYC, Intel Xeon)."]}